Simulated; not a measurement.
{"formula": "K2CoAgH6", "space_group": "P-3m1", "property": "orbital make-up of the electronic states", "method": {"name": "r²SCAN, with Löwdin's projections of the states", "program": "our DFT code", "known_error": "In our tests on 61 crystals, our DFT code and VASP agreed within 0.05 eV on a centre and 1 point on a share nine times in ten, but another choice of orbitals often changes a share by 10 to 60% of itself, and typically moves a centre by 0.1 eV, or by 0.3 for an early metal's d and 0.7 for a metal's p."}, "notes": ["Our DFT code projects the states on free atoms' orbitals, made orthogonal by Löwdin's method, and our own script averages over energy, so counts and shares are approximate.", "A shell's centre is the mean energy of the middle 80% of its filled states, over all its element's atoms, and its marks are the means around their 10% and 90% points. Its count includes its share of the bonds, so a formally empty shell has one too.", "Energies are from the valence-band top, and states are counted down to −12 eV, or −17 for K 3p. A shell may have gaps between its marks, so its centre is a mean and needn't be a level. Weight in a distant band can pull a mark far out, and the centre too.", "The shares of the highest filled and the lowest empty state are means over any states that are degenerate with them. Those within 0.3 eV can differ, since a flatter band nearby can outweigh that state.", "The rest of the states lies in shells that aren't named, such as most elements' outer s, or in no orbital, as between the atoms. At the lowest empty state it is so large that the named shells are a poor description. Most metals' empty p shells aren't projected on, so their neighbours' counts and shares take in part of that weight.", "The remaining notes are on the crystal's structure and ground state.", "The gap in r²SCAN is typically 20 to 30% too narrow, by our tests."], "values": {"filled_shells": {"K 3p": {"electrons_per_atom": 6.0, "centre_eV": -13.5, "lower_mark_eV": -13.6, "upper_mark_eV": -13.4}, "Co 3d": {"electrons_per_atom": 8.0, "centre_eV": -0.74, "lower_mark_eV": -3.4, "upper_mark_eV": 0.0}, "Ag 4d": {"electrons_per_atom": 9.8, "centre_eV": -3.29, "lower_mark_eV": -4.5, "upper_mark_eV": -1.2}, "H 1s": {"electrons_per_atom": 1.3, "centre_eV": -3.08, "lower_mark_eV": -5.7, "upper_mark_eV": -0.9}}, "shares_within_0.3_eV_of_the_valence_band_top_percent": {"Co 3d": 90, "Ag 4d": 5, "H 1s": 3, "the rest": 2}, "shares_within_0.3_eV_of_the_conduction_band_bottom_percent": {"Co 3d": 36, "H 1s": 25, "the rest": 39}, "shares_of_the_highest_filled_state_percent": {"Co 3d": 93, "Ag 4d": 6, "the rest": 1}, "shares_of_the_lowest_empty_state_percent": {"Co 3d": 37, "H 1s": 21, "the rest": 41}}, "structure": {"cell": {"a": 5.613, "c": 5.073}, "sites": [["K", "2d", "1/3", "2/3", 0.2173], ["Co", "1a", 0, 0, 0], ["Ag", "1b", 0, 0, 0.5], ["H", "6i", 0.1331, 0.8669, 0.8296]], "relaxed_in": "r²SCAN", "starting_structure": "a calculated one from the Alexandria database"}, "ground_state": {"method": "r²SCAN", "program": "our DFT code", "energy_above_hull_meV_per_atom": 13, "magnetic_order": "none"}, "notes_on_the_results": {"notes": ["The highest energy at which K 3p holds most of the states is −13.35 eV, and the next band begins 6.30 eV above that."]}, "run_times": {"this_property": ["Our DFT code, r²SCAN single point with density of states (10 atoms, 5×5×5 k-mesh, 1,584-point k-mesh for the density of states): 12 s on 16 vCPUs (Intel Xeon)."]}}